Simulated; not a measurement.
{"formula": "CaPdSn2", "space_group": "Cmcm", "property": "relaxed structure and formation energy", "method": {"name": "r²SCAN", "program": "dft", "known_error": "On alloys and other crystals with few anions or none in our tests, it missed measured formation enthalpies by 0.05 eV per atom and volumes by 1.5% on average."}, "notes": ["A learned potential took the relaxation's first steps, and DFT finished it. No distortion of lower symmetry was looked for, except any that an order of spins or orbitals brings, so the crystal may be unstable against one.", "The values with spin–orbit coupling rest on a further run, with no atom moved. All the others leave it out.", "The hull is built from a list of measured and predicted phases of these elements, in the same method. Most of those were relaxed by a learned potential and then loosely by DFT, which in a few left the potential's cell as it was.", "In our tests the cohesive energies of 22 transition metals missed by 0.4 eV per atom on average, and a compound carries its elements' errors in proportion.", "The states at the Fermi level are averaged over about 0.1 eV.", "Our list of phases has no other structure of this formula, so none was compared.", "r²SCAN puts grey tin, the reference for Sn, about 0.1 eV per atom too far below white tin, the metal (against the real difference in Mehl et al., arXiv:2010.07168). So a metal's formation energy can be about 0.1 eV too high for each Sn atom, as our fit to measured intermetallics also finds, with a wide scatter. That changes its energy above the hull only where elemental Sn is a competing phase."], "values": {"formation_energy_eV_per_atom": -0.686, "energy_above_hull_meV_per_atom": 0, "cohesive_energy_eV_per_atom": 3.86, "band_gap_eV": 0.0, "states_at_fermi_level_per_eV_per_atom": 0.31, "unenhanced_sommerfeld_coefficient_mJ_per_K2_per_mol_of_atoms": 0.73, "density_g_per_cm3": 6.86, "volume_Å3_per_atom": 23.24, "magnetic_order": "none", "formation_energy_with_spin_orbit_eV_per_atom": -0.683, "band_gap_with_spin_orbit_eV": 0.0, "states_at_fermi_level_with_spin_orbit_per_eV_per_atom": 0.31, "dimensions_of_bonding": 3, "is_polar": false, "nearest_neighbours_Å": {"Pd–Sn": 2.78, "Ca–Pd": 3.07}, "neighbours": {"Ca": "3 Pd (1 at 3.07 and 2 at 3.39 Å) and 10 Sn (4 at 3.23 and 6 at 3.59 Å)", "Pd": "6 Sn (4 at 2.78 and 2 at 2.81 Å) and 3 Ca (1 at 3.07 and 2 at 3.39 Å)", "Sn": "3 Pd (2 at 2.78 and 1 at 2.81 Å), 4 Sn (1 at 3.04, 1 at 3.26 and 2 at 3.36 Å) and 5 Ca (2 at 3.23 and 3 at 3.59 Å)"}, "lowest_mixture_of_other_formulas": [{"formula": "Ca2Pd3Sn5", "space_group": "Cmc2_1", "share_of_atoms": 0.75, "formation_energy_eV_per_atom": -0.661, "structure_is_from": "Alexandria"}, {"formula": "Ca3PdSn3", "space_group": "C2/m", "share_of_atoms": 0.175, "formation_energy_eV_per_atom": -0.795, "structure_is_from": "Alexandria"}, {"formula": "CaSn2", "space_group": "R-3m", "share_of_atoms": 0.075, "formation_energy_eV_per_atom": -0.548, "structure_is_by_analogy": true}], "energy_above_that_mixture_meV_per_atom": -10}, "structure": {"cell": {"a": 4.442, "b": 11.258, "c": 7.437}, "sites": [["Ca", "4c", 0, 0.0695, 0.25], ["Pd", "4c", 0, 0.7971, 0.25], ["Sn", "8f", 0, 0.3582, 0.0453]], "relaxed_in": "r²SCAN", "before_relaxation": {"source": "a calculated one from the Materials Project", "space_group": "Cmcm", "cell": {"a": 4.453, "b": 11.284, "c": 7.439}, "sites": [["Ca", "4c", 0, 0.0698, 0.25], ["Pd", "4c", 0, 0.7971, 0.25], ["Sn", "8f", 0, 0.3584, 0.0455]]}}, "notes_on_the_results": {"notes": ["The formation energy is relative to fcc Ca, fcc Pd (ferromagnetic in r²SCAN, unlike the real metal; the moments lower it by about 10 meV per atom) and grey Sn.", "The relaxed crystal is itself among the listed phases, one from the Materials Project, and the Materials Project or the COD lists a sample in its space group.", "No moments survive from a start with parallel spins."]}, "run_times": {"relaxation_and_ground_state": ["r²SCAN single point, 4 runs (8 atoms): from 6 s (192 k-points, light settings) to 14 s (192 k-points, spin-polarised, light settings) on 4 vCPUs (AMD EPYC), summing to 44 s.", "r²SCAN relaxation, 2 runs (8 atoms): 16 s (240 k-points, 6 steps) and 29 s (540 k-points, 5 steps) on 16 vCPUs (AMD EPYC).", "r²SCAN single point with band energies (8 atoms, 240 k-points, bands at 217 k-points): 22 s on 16 vCPUs (Intel Xeon).", "r²SCAN single point with density of states (8 atoms, 108 k-points, 864-point k-mesh for the density of states): 16 s on 4 vCPUs (AMD EPYC).", "r²SCAN+SOC single point with density of states (8 atoms, 108 k-points, 864-point k-mesh for the density of states): 88 s on 16 vCPUs (AMD EPYC).", "Together these used 45 vCPU-minutes."]}}